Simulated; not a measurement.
{"formula": "BaIrZnIn2", "space_group": "P4/mmm", "property": "magnetic moments under pressure", "method": {"name": "r²SCAN, from cells of slightly less and more volume with the shape and atoms relaxed, at 0 K", "program": "dft", "known_error": "In our tests of r²SCAN on three strongly magnetic metals, the net moment's fall with pressure was within 12% of the measured one in two of them, but three times too small in YFe₂, and in 29 crystals whose d ln m/d ln V was 1 or more, another meta-GGA found no magnetic order in half, and typically differed by a factor of two in the rest."}, "notes": ["The values leave out spin–orbit coupling."], "caution": "The crystal's structure or ground state is in some doubt; see the notes after the results.", "structure": {"cell": {"a": 5.152, "c": 4.98}, "sites": [["Ba", "1a", 0, 0, 0], ["Ir", "1d", 0.5, 0.5, 0.5], ["Zn", "1c", 0.5, 0.5, 0], ["In", "2e", 0, 0.5, 0.5]], "relaxed_in": "r²SCAN", "starting_structure": "a calculated one from the Alexandria database"}, "values": {"log_moment_slope_with_log_volume": 4.07, "hydrostatic_bulk_modulus_GPa": 71.1}, "ground_state": {"method": "r²SCAN", "program": "dft", "energy_above_hull_meV_per_atom": 63, "magnetic_order": "ferromagnetic", "kind_of_order_is_decided_in_this_method": false}, "notes_on_the_results": {"notes": ["With 2% less and more volume (steps of 0.02 in ln V), and the shape and atoms relaxed, in the same magnetic order, the pressure changes by +1.49 and −1.36 GPa, which is a bulk modulus of 71.1 GPa. Each 1% of volume changes a by 0.31% and c by 0.38%.", "The integral of the spin density's size, which is 0.07 μB per atom, changes by −8.93% when squeezed and by +7.34% when stretched, so d ln m/d ln V is 4.07. The net moment changes by −0.027 and +0.022 μB per formula unit.", "The remaining notes are on the crystal's structure and ground state.", "The magnetic order is undecided, since the lowest states are too close to rank with confidence. DFT often gives a metal weak moments that the real one lacks, so this one's may not be real."]}, "run_times": {"this_property": ["r²SCAN relaxation in a fixed cell, 5 runs (5 atoms, 640 k-points, spin-polarised, 1 step): 8 to 18 s each on 16 vCPUs, summing to 61 s."]}}